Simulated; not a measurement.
{"formula": "Ga7Te10", "space_group": "R32", "property": "phonon spectrum", "method": {"name": "harmonic phonons by finite displacements in r²SCAN+rVV10", "program": "The DFT code for the forces and phonopy 4.13 for the interpolation, with our own scripts for the force constants and sums", "known_error": "In our tests of r²SCAN on insulators without moments, the highest optical frequency at Γ, without any longitudinal shift, was typically 1.3% from the measured one (91 crystals) and the entropy at 298 K 1.2% (62), with nine in ten within about 6 and 4%, but one soft polar mode was 30% too low."}, "notes": ["The force constants are from frozen waves at 4 distinct wavevectors, on a superlattice that is at least 20 Å across.", "The LO–TO splitting is from Born charges and ε∞ found by perturbation theory with r²SCAN.", "The sums over the modes are given whether or not the crystal survives to each temperature, and leave out anharmonicity and thermal expansion.", "An instability between the calculated wavevectors could be missed, as could a weak one to a uniform strain.", "The Debye temperature is that of a Debye spectrum with the same mean frequency, and can lie far from the usual one, which rests on the sound waves.", "The dispersion's lines are in the reciprocal axes of the conventional cell, and run from Γ up to the wave that doubles the primitive cell. A point with * is interpolated, which is least sure for the lowest branches, and can make a real mode imaginary. At ζ = 0 the longitudinal modes have their shift for that direction. Only the lowest and the highest modes are listed, and … stands for the rest.", "Wavevectors q are in the reciprocal axes of the conventional cell.", "The values leave out spin–orbit coupling.", "The remaining notes are on the crystal's structure and ground state.", "Without spin–orbit coupling, a narrow gap in r²SCAN+rVV10 of a compound of Sb, Te, Hg or Tl can be too wide as well as too narrow."], "structure": {"cell": {"a": 14.389, "c": 17.886}, "sites": [["Ga", "6c", 0, 0, 0.069], ["Ga", "18f", 0.0042, 0.4166, 0.7488], ["Ga", "18f", 0.0787, 0.1929, 0.2691], ["Te", "6c", 0, 0, 0.332], ["Te", "9d", 0.5872, 0, 0], ["Te", "9e", 0.1717, 0, 0.5], ["Te", "18f", 0.0316, 0.4665, 0.3954], ["Te", "18f", 0.0532, 0.8621, 0.1279]], "relaxed_in": "r²SCAN+rVV10", "starting_structure": "a measured one from the Crystallography Open Database"}, "values": {"has_imaginary_modes": false, "highest_frequency_cm-1": 255, "optical_frequencies_at_gamma_cm-1": [30, 35, 35, 35, 43, 43, 48, 48, 49, 51, 51, 51, 54, 54, 54, 55, 60, 60, 61, 61, 61, 64, 64, 67, 67, 67, 68, 68, 71, 72, 76, 76, 79, 80, 80, 81, 81, 83, 83, 88, 88, 96, 97, 97, 115, 120, 126, 126, 126, 128, 128, 129, 130, 130, 137, 137, 140, 147, 165, 165, 170, 173, 173, 174, 175, 178, 178, 180, 180, 183, 183, 184, 184, 187, 188, 188, 191, 194, 196, 196, 199, 201, 201, 206, 206, 209, 217, 221, 221, 225, 225, 226, 229, 236, 236, 244, 244, 248, 255], "frequencies_at_zone_boundary_cm-1": {"q = (0, 1/2, 1)": [23, 26, 31, 34, 36, 37, 40, 40, 42, 45, 46, 49, 50, 50, 52, 54, 55, 56, 56, 57, 57, 58, 58, 60, 61, 62, 65, 68, 69, 69, 69, 71, 72, 74, 75, 76, 78, 79, 80, 81, 84, 84, 89, 89, 93, 100, 101, 113, 122, 123, 124, 125, 127, 129, 130, 130, 134, 138, 139, 139, 148, 165, 165, 170, 172, 174, 174, 175, 178, 179, 180, 182, 182, 184, 186, 187, 188, 190, 191, 194, 194, 196, 197, 197, 202, 202, 204, 205, 209, 216, 221, 221, 224, 229, 229, 230, 233, 236, 244, 246, 248, 254], "q = (1/2, 0, 1/2)": [26, 26, 26, 28, 34, 37, 40, 41, 43, 45, 46, 49, 50, 52, 52, 53, 54, 56, 56, 56, 59, 60, 60, 61, 61, 65, 65, 66, 67, 67, 68, 71, 72, 75, 75, 76, 78, 79, 80, 84, 85, 86, 89, 90, 92, 96, 101, 113, 123, 123, 124, 127, 127, 127, 130, 130, 132, 138, 138, 140, 148, 163, 168, 168, 173, 174, 175, 176, 177, 179, 181, 182, 182, 183, 184, 186, 188, 190, 192, 193, 194, 195, 197, 198, 199, 203, 205, 207, 209, 219, 219, 222, 226, 228, 229, 229, 231, 240, 241, 247, 247, 254], "q = (0, 0, 3/2)": [29, 29, 33, 33, 38, 39, 40, 40, 43, 45, 45, 46, 46, 48, 48, 50, 51, 52, 52, 56, 56, 62, 62, 62, 62, 63, 65, 67, 67, 69, 70, 72, 72, 74, 74, 77, 79, 79, 80, 84, 84, 90, 90, 91, 96, 96, 100, 114, 119, 122, 125, 125, 128, 128, 128, 134, 134, 138, 139, 139, 149, 163, 168, 168, 172, 172, 175, 175, 178, 178, 178, 183, 183, 185, 185, 187, 188, 192, 192, 195, 195, 195, 196, 199, 199, 204, 204, 205, 208, 218, 218, 222, 225, 225, 231, 233, 233, 235, 243, 247, 247, 255]}, "dispersion_cm-1": {"(ζ, 0, 0)": {"ζ = 0": [0, 0, 0, 30, 35, 35, 35, 43, 43, 48, 48, 49, 51, 51, 51, 54, 54, 54, 55, 60, 60, 61, "…", 236, 244, 246, 248, 255], "ζ = 3/4*": [24, 30, 32, 33, 35, 37, 38, 42, 43, 45, 47, 47, 49, 51, 51, "…", 236, 244, 246, 247, 254], "ζ = 3/2": [23, 26, 31, 34, 36, 37, 40, 40, 42, 45, 46, 49, 50, 50, 52, "…", 236, 244, 245, 248, 254]}, "(ζ, ζ, 0)": {"ζ = 0": [0, 0, 0, 30, 35, 35, 35, 43, 43, 48, 48, 49, 51, 51, 51, 54, 54, 54, 55, 60, 60, 61, "…", 236, 244, 246, 248, 255], "ζ = 1/3*": [21, 23, 31, 34, 35, 36, 39, 41, 43, 44, 48, 49, 49, 51, 51, "…", 236, 244, 246, 248, 254], "ζ = 1/2": [23, 26, 31, 34, 36, 37, 40, 40, 42, 45, 46, 49, 50, 50, 52, "…", 236, 244, 245, 248, 254]}, "(0, 0, ζ)": {"ζ = 0": [0, 0, 0, 31, 35, 35, 35, 43, 43, 48, 48, 49, 51, 51, 51, 54, 54, 54, 55, 60, 60, 61, 61, 61, "…", 231, 236, 236, 244, 244, 248, 255], "ζ = 3/4*": [23, 24, 31, 33, 36, 38, 42, 42, 43, 44, 47, 49, 49, 51, 52, "…", 238, 243, 246, 247, 254], "ζ = 3/2": [29, 29, 33, 33, 38, 39, 40, 40, 43, 45, 45, 46, 46, 48, 48, 50, 51, 52, 52, 56, 56, 62, 62, "…", 233, 233, 235, 243, 247, 247, 255]}}, "density_of_states": {"bin_width_cm-1": 20, "percent_of_modes": [0, 6, 15, 16, 8, 1, 11, 1, 9, 14, 6, 7, 4]}, "mean_frequency_cm-1": 127, "mean_frequency_by_element_cm-1": {"Ga": 160, "Te": 104}, "debye_temperature_of_the_mean_frequency_K": 244, "widest_gap_cm-1": 14, "branch_groups": [{"branches": 47, "range_cm-1": [0, 101], "kinetic_energy_percent": {"Te": 73, "Ga": 27}}, {"branches": 13, "range_cm-1": [113, 140], "kinetic_energy_percent": {"Te": 96}}, {"branches": 1, "range_cm-1": [147, 149], "kinetic_energy_percent": {"Te": 62, "Ga": 38}}, {"branches": 28, "range_cm-1": [163, 209], "kinetic_energy_percent": {"Ga": 67, "Te": 33}}, {"branches": 13, "range_cm-1": [216, 255], "kinetic_energy_percent": {"Ga": 76, "Te": 24}}], "zero_point_energy_meV_per_atom": 23.6, "vibrational_free_energy_meV_per_atom": {"50 K": 22, "100 K": 15, "200 K": -11, "298 K": -50, "600 K": -211, "1000 K": -484}, "vibrational_entropy_J_per_K_mol_atoms": {"50 K": 7.7, "100 K": 18.1, "200 K": 32.6, "298 K": 42.0, "600 K": 59.1, "1000 K": 71.8}, "isochoric_heat_capacity_J_per_K_mol_atoms": {"50 K": 11.1, "100 K": 18.5, "200 K": 22.9, "298 K": 24.0, "600 K": 24.7, "1000 K": 24.9}, "isochoric_specific_heat_at_298_K_J_per_g_K": 0.231, "mean_on_site_force_constant_N_per_m": {"Ga": 124, "Te": 106}, "rms_displacement_along_one_axis_at_298_K_Å": {"Ga": 0.118, "Te": 0.123}, "rms_displacement_along_one_axis_at_0_K_Å": {"Ga": 0.046, "Te": 0.042}, "rms_displacement_by_axis_at_298_K_Å": {"Ga": {"c": 0.114, "perpendicular to c": 0.12}, "Te": {"c": 0.128, "perpendicular to c": 0.12}}}, "ground_state": {"method": "r²SCAN+rVV10", "program": "dft", "energy_above_hull_meV_per_atom": 0, "magnetic_order": "none"}, "notes_on_the_results": {"notes": ["The optical frequencies at Γ are without the shift of the longitudinal modes, which takes none above the highest.", "The zone's boundary is listed only where a wave doubles the cell. The softest mode there has 86% of its kinetic energy on Te and 14% on Ga. Te moves furthest."]}, "run_times": {"this_property": ["r²SCAN+rVV10 single point, 158 runs: from 47 s (34 atoms, 32 k-points) to 2.9 min (68 atoms, 16 k-points) on 16 vCPUs (AMD EPYC), summing to 4.6 h.", "r²SCAN DFPT permittivity and Born charges with their ground state (34 atoms, 3×3×3 k-mesh, 5×5×5 k-mesh for the density and further k-points of its own for the field's response): 5.8 min on 16 vCPUs (Intel Xeon 6975P-C).", "phonopy, phonon spectrum and thermal properties from given force constants (34 atoms): 5 s on 4 vCPUs (AMD EPYC).", "phonopy, phonon density of states from given force constants (34 atoms): 3 s on 4 vCPUs (AMD EPYC).", "phonopy, phonon dispersion from given force constants (34 atoms): 2 s on 4 vCPUs (AMD EPYC).", "Together these used 76 vCPU-hours."]}}